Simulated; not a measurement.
{"formula": "Tb2Fe12P7", "space_group": "Pm", "property": "orbital make-up of the electronic states", "method": {"name": "r²SCAN, with Löwdin's projections of the states", "program": "our DFT code", "known_error": "In our tests on 61 crystals, our DFT code and VASP agreed within 0.05 eV on a centre and 1 point on a share nine times in ten, but another choice of orbitals often changes a share by 10 to 60% of itself, and typically moves a centre by 0.1 eV, or by 0.3 for an early metal's d and 0.7 for a metal's p."}, "notes": ["Our DFT code projects the states on free atoms' orbitals, made orthogonal by Löwdin's method, and our own script averages over energy, so counts and shares are approximate.", "A shell's centre is the mean energy of the middle 80% of its filled states, over all its element's atoms, and its marks are the means around their 10% and 90% points. Its count includes its share of the bonds, so a formally empty shell has one too.", "Energies are from the Fermi level, and states are counted down to −12 eV, or −17 for Tb 5d and P 3p. A shell may have gaps between its marks, so its centre is a mean and needn't be a level. Weight in a distant band can pull a mark far out, and the centre too.", "Densities of states are of both spins, and are converged to about 5%, except beside narrow peaks and in dips. Those at the Fermi level are averaged over about 0.1 eV, so beside a steep edge they take in its tail.", "The rest of the states lies in shells that aren't named, such as most elements' outer s, or in no orbital, as between the atoms. Most metals' empty p shells aren't projected on, so their neighbours' counts and shares take in part of that weight.", "The d shell of Tb is wide enough to take in part of the neighbours' states, so its weight in the filled states and at the Fermi level can be too high.", "The remaining notes are on the crystal's structure and ground state.", "Tb is calculated as trivalent, with its 4f electrons held in the core, so their moment and levels are left out. Its PAW file is pslibrary's, regenerated with an added f projector that was set by agreement with VASP.", "r²SCAN puts the magnetic metals Cr, Fe and Co too low in energy beside many of their compounds, so one that has been made can seem unstable, most of all where that element is among its competing phases.", "r²SCAN can give a metal moments that are too large, or that the real one lacks, and can choose the wrong order."], "caution": "The crystal's structure or ground state is in some doubt; see the notes after the results.", "structure": {"cell": {"a": 9.248, "b": 3.603, "c": 9.291, "beta": 119.26}, "sites": [["Tb", "1a", 0, 0, 0], ["Tb", "1b", 0.3326, 0.5, 0.6724], ["Fe", "1a", 0.0874, 0, 0.3835], ["Fe", "1a", 0.2942, 0, 0.91], ["Fe", "1a", 0.3883, 0, 0.2149], ["Fe", "1a", 0.6184, 0, 0.7126], ["Fe", "1a", 0.7792, 0, 0.1772], ["Fe", "1a", 0.8207, 0, 0.61], ["Fe", "1b", 0.049, 0.5, 0.7662], ["Fe", "1b", 0.2308, 0.5, 0.2863], ["Fe", "1b", 0.5521, 0.5, 0.1333], ["Fe", "1b", 0.5766, 0.5, 0.4693], ["Fe", "1b", 0.7071, 0.5, 0.9438], ["Fe", "1b", 0.8978, 0.5, 0.4339], ["P", "1a", 0.0829, 0, 0.6362], ["P", "1a", 0.3742, 0, 0.4575], ["P", "1a", 0.5459, 0, 0.9306], ["P", "1a", 0.6691, 0, 0.3394], ["P", "1b", 0.2534, 0.5, 0.0346], ["P", "1b", 0.7939, 0.5, 0.7505], ["P", "1b", 0.9409, 0.5, 0.2023]], "relaxed_in": "r²SCAN", "starting_structure": "a calculated one from the Materials Project"}, "values": {"filled_shells": {"Tb 5d": {"electrons_per_atom": 2.6, "centre_eV": -3.59, "lower_mark_eV": null, "upper_mark_eV": -0.7}, "Fe 3d": {"electrons_per_atom": 6.8, "centre_eV": -2.82, "lower_mark_eV": -5.3, "upper_mark_eV": -0.8}, "P 3p": {"electrons_per_atom": 3.9, "centre_eV": -5.23, "lower_mark_eV": -7.2, "upper_mark_eV": -2.1}}, "states_at_the_fermi_level_per_eV_per_atom": 0.47, "mean_states_per_eV_per_atom_in_ranges_from_the_fermi_level": {"−1.5 to 0 eV": 0.69, "−0.3 to 0 eV": 0.59, "0 to 0.3 eV": 0.5, "0 to 1.5 eV": 0.78}, "shares_at_the_fermi_level_percent": {"Fe 3d": 80, "P 3p": 8, "Tb 5d": 5, "the rest": 7}, "states_at_the_fermi_level_per_eV_per_atom_of_its_element": {"Tb 5d": 0.27, "Fe 3d": 0.66, "P 3p": 0.11}}, "ground_state": {"method": "r²SCAN", "program": "our DFT code", "energy_above_hull_meV_per_atom": 35, "magnetic_order_without_4f_moments": "ferrimagnetic", "kind_of_order_is_decided_in_this_method": false}, "notes_on_the_results": {"notes": ["Part of Tb 5d lies far down, among the s bands, which pull its lower mark down to −10.0 eV, so that isn't given as a value.", "Within 1.5 eV of the Fermi level the density of states, per eV and atom and averaged over about 0.1 eV, is highest (0.99) at +0.80 eV. Within 1.5 eV of the Fermi level it is lowest (0.45) at +0.05 eV.", "The remaining notes are on the crystal's structure and ground state.", "The crystal's relaxation began in space group P-6 with 21 atoms in the primitive cell, and didn't keep that symmetry.", "The magnetic order is undecided, since the lowest states are too close to rank with confidence.", "A non-collinear magnetic order, of which none was calculated, is likely to be lower."]}, "run_times": {"this_property": ["Our DFT code, r²SCAN single point with density of states (21 atoms, 250 k-points, 1,152-point k-mesh for the density of states, spin-polarised): 10 min on 16 vCPUs (AMD EPYC)."]}}